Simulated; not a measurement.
{"formula": "Ba8Bi4OF2", "space_group": "I4/mmm", "property": "electronic permittivity and Born charges", "method": {"name": "HSE06 perturbation theory, with the ions held, on the structure from r²SCAN+rVV10", "program": "dft", "known_error": "In our tests of HSE06 on 19 crystals without moments, the electronic permittivity was typically 2% from the measured one, and at worst 35% too low."}, "notes": ["The remaining notes are on the crystal's structure and ground state.", "Without spin–orbit coupling, the gap in r²SCAN+rVV10 of a compound of Pb, Bi or Po can be far wider than the real one, as it is in PbTe and Bi₂Te₃.", "With spin–orbit coupling a gap in r²SCAN+rVV10 is usually too narrow, so it needn't be nearer the real one than the gap without."], "caution": "Some of these results are doubtful; see the notes after them.", "structure": {"cell": {"a": 5.23, "c": 38.302}, "sites": [["Ba", "4c", 0, 0.5, 0], ["Ba", "4d", 0, 0.5, 0.25], ["Ba", "4e", 0, 0, 0.0836], ["Ba", "4e", 0, 0, 0.3404], ["Bi", "4e", 0, 0, 0.1787], ["Bi", "4e", 0, 0, 0.4329], ["O", "2a", 0, 0, 0], ["F", "4e", 0, 0, 0.2714]], "relaxed_in": "r²SCAN+rVV10", "starting_structure": "a calculated one, made by putting other elements into a structure from the Materials Project or the Crystallography Open Database and relaxing it with the learned potential PET-OMat"}, "values": {"electronic_permittivity": null, "refractive_index": null, "principal_refractive_indices": null, "birefringence": null, "reflectance_below_the_gap": null, "electronic_polarisability_Å3_per_formula_unit": null, "electronic_permittivity_tensor": null, "born_charges_e": null}, "ground_state": {"method": "r²SCAN+rVV10", "program": "dft", "energy_above_hull_meV_per_atom": 7, "magnetic_order": "none"}, "notes_on_the_results": {"notes": ["The numbers that follow are only as calculated, and are too unsure to count as results. The response to a field didn't converge with the k-points of our usual mesh, and no finer one was run.", "Electronic permittivity ε∞, with the ions held: 7.89 in the plane of a and b and 7.24 along c, with a mean of 7.67. Well below the gap and above the vibrations, the mean gives a refractive index of 2.770, and the birefringence is 0.117, with the lower index for a field along c.", "Born charges in e, as means over directions, with their range over an element's sites: Ba +2.48 to +2.66, Bi −3.38 to −3.10, O −3.17, F −2.19.", "Where the gap without exact exchange is narrow or closed, as it is here, HSE06's electronic permittivity can be far off.", "Spin–orbit coupling closes the gap in r²SCAN+rVV10, so these values, which leave it out, may be far off.", "The structure's stability wasn't tested in HSE06. In r²SCAN+rVV10 a vibration at Γ is imaginary, at 82i cm⁻¹."]}, "run_times": {"this_property": ["HSE06 single point (15 atoms, 25 k-points): 28 s on 16 vCPUs (AMD EPYC).", "HSE06 DFPT permittivity and Born charges with their ground state (15 atoms, 25 k-points): 26 min on 32 vCPUs (Intel Xeon).", "Together these used 14 vCPU-hours."]}}